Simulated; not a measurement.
{"formula": "Ca2MgAuN", "space_group": "P4/mmm", "property": "electric field gradients and quadrupole couplings", "method": {"name": "r²SCAN", "program": "dft", "known_error": "These runs use's own PAW data, which differ from the ground state's."}, "notes": ["The gradients are for atoms at rest. Vzz is the tensor's principal value of largest size. A coupling is the size of eQVzz/h, for the isotope's tabulated quadrupole moment Q (Stone, IAEA, INDC(NDS)-0833, 2021).", "Spin–orbit coupling is left out, which can move the gradients at and beside Au. In our tests it moved some heavy elements' by next to nothing, and Bi's in Bi₂Se₃ by over half."], "caution": "Some of these results are doubtful; see the notes after them.", "structure": {"cell": {"a": 4.867, "c": 4.187}, "sites": [["Ca", "2e", 0, 0.5, 0.5], ["Mg", "1a", 0, 0, 0], ["Au", "1c", 0.5, 0.5, 0], ["N", "1b", 0, 0, 0.5]], "relaxed_in": "r²SCAN", "starting_structure": "a calculated one from the Alexandria database"}, "values": {"sites": {"Ca": {"Vzz_1e21_V_per_m2": -8.08, "asymmetry": 0.18, "isotope": "43Ca", "quadrupole_coupling_size_MHz": 7.97, "highest_NQR_line_MHz": 1.7}, "Mg": {"Vzz_1e21_V_per_m2": -5.52, "asymmetry": 0.0, "isotope": "25Mg", "quadrupole_coupling_size_MHz": 26.5, "highest_NQR_line_MHz": 7.96}, "Au": {"Vzz_1e21_V_per_m2": 8.75, "asymmetry": 0.0, "Vzz_axis": "along c", "isotope": "197Au", "quadrupole_coupling_size_MHz": 116, "highest_NQR_line_MHz": 57.9}, "N": {"Vzz_1e21_V_per_m2": 3.27, "asymmetry": 0.0, "isotope": "14N", "quadrupole_coupling_size_MHz": 1.62, "highest_NQR_line_MHz": 1.21}}}, "ground_state": {"method": "r²SCAN", "program": "dft", "energy_above_hull_meV_per_atom": 87, "magnetic_order": "none"}, "notes_on_the_results": {"notes": ["By Löwdin's projections in the DFT code, Au's d orbitals hold 9.73 electrons, and dxy + dx²−y² − (dxz + dyz)/2 − dz² is +0.01, with z along the axis of Vzz. These counts move charge from anions to cations, so they compare only between sites with like neighbours, and to about 0.03 electron. A positive imbalance makes Vzz more positive, but uneven p orbitals, which aren't counted, often outweigh it.", "The gradient at Au is less sure than the known error says. Those of linear gold(I) were 11 to 38% too small, and those of square-planar gold(III) up to 1.9 mm/s off, most of all where the measured one is near zero.", "At Ca, Mg and N, a coarser mesh of k-points may change the gradient by up to a quarter, or by 0.04 × 10²¹ V/m² where it is small.", "The remaining notes are on the crystal's structure and ground state.", "Spin–orbit coupling takes the ground state's density of states at the Fermi level from 0.48 to 0.34 per eV per atom."]}, "run_times": {"this_property": ["r²SCAN single point with electric field gradients (5 atoms, 4,056 k-points): 51 s on 4 vCPUs (Intel Xeon).", "r²SCAN single point with electric field gradients on a coarser k-mesh as a check (5 atoms, 1,936 k-points): 14 s on 4 vCPUs (Intel Xeon).", "r²SCAN single point (5 atoms, 800 k-points): 9 s on 4 vCPUs (Intel Xeon).", "Together these used 4.9 vCPU-minutes."]}}